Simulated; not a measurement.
{"property": "segregation of a dopant, solute or vacancy to a planar fault", "host": "Au", "host_structure": "fcc", "fault": "coherent twin boundary on (1 1 1)", "guest": "Ir on a site of Au", "series": ["Guests on sites of Au at the coherent twin boundary on (1 1 1) in fcc Au"], "definition": "A segregation energy is that of the cell with the guest at a site, less that with it at the reference, 7.2 Å from the fault's middle. A negative one means that the fault binds the guest.", "method": "r²SCAN in VASP 6.6.1, with plane waves and PAW, in a fixed periodic cell of 168 sites, in which the faults lie 17 Å apart and the guest 10.1 Å from its images. The learned potential PET-MAD, which knows no charge, relaxed 12 starts, with the guest or its neighbours pushed off each site. r²SCAN relaxed every atom, from each ideal site, with no shake to break a start's symmetry. It took the PAW files Au and Ir_sv_GW, and our own optimiser moved the atoms. Any Bader charges are critic2's, on VASP's grid, and any moments are within the PAW spheres. The plane waves had a cutoff of 400 eV, with Gaussian smearing of 0.2 eV, and energies are taken to zero width. It was relaxed on 4×4×1 k-points, and its energy is on 6×6×2. Each final structure was run with and without spin, on the coarser mesh, and the lower state kept. PBEsol and RPBE repeated the main sites as single points on r²SCAN's structures, at 400 and 400 eV. The structures were scaled by 0.989 for PBEsol and 1.017 for RPBE, which brings the pure host to that functional's own volume. There is no spin–orbit coupling, and no vibration or temperature. Neighbours are listed out to 3.56 Å, or to 1.22 times the nearest one's distance if that is more. The clean fault's and the perfect crystal's values are from smaller cells, with their own meshes and cutoffs.", "known_errors": "No segregation energy has been checked directly. The changes that they imply in an intrinsic fault's energy missed their check against four measured alloys of Cu and Ag, with 5 to 10% of solute: all fell, as measured, but the median error was 75% (8 mJ/m²), and the three of Cu fell too far. Wider or longer cells, or denser k-meshes, moved the energies of ten substitutional solutes in nonmagnetic elemental metals by 0.005 eV (5%) on average, and at most by 0.02. Larger cells weren't tried in compounds. A search with three times the starts and no symmetry changed one of 13 cases drawn at random, none of them an interstitial, by over 0.01 eV. That was Ni in TiN, by 0.06, which can leave its site in several directions. A metal's expansion is an estimate, corrected by the finer mesh's stress and a guessed stiffness, and can differ by 0.05 Å from its relaxed structure's. Any checks and tests that are quoted were made in another program, our DFT code, on like cells. On six nonmagnetic solutes in metals, the two programs' segregation energies differed on average by 0.005 eV (6%) in r²SCAN, and 0.006 (9%) in PBEsol and RPBE.", "segregation_energy_on_the_site_nearest_the_fault's_middle_eV": {"r2SCAN": 0.064, "PBEsol": 0.066, "RPBE": 0.055}, "agreement": "The methods agree on the sign. They span 0.011, or 18% of their mean size.", "lowest_site_near_the_fault": {"height_ang": -2.39, "segregation_energy_eV": {"r2SCAN": 0.043, "PBEsol": 0.045, "RPBE": 0.038}}, "sites": [{"height_ang": 0.0, "segregation_energy_eV": {"r2SCAN": 0.064, "PBEsol": 0.066, "RPBE": 0.055}, "r2SCAN": {"without_the_guest": {"stacking": "hexagonal", "neighbours_ang": "6 Au at 2.918, 6 Au at 2.928"}, "neighbours_ang": "6 Au at 2.881, 6 Au at 2.888", "move_off_the_site_ang": 0.0, "bader_charge_e": 0.0, "segregation_on_the_coarser_mesh_eV": 0.03}}, {"height_ang": -2.39, "segregation_energy_eV": {"r2SCAN": 0.043, "PBEsol": 0.045, "RPBE": 0.038}, "r2SCAN": {"without_the_guest": {"stacking": "cubic", "neighbours_ang": "9 Au at 2.918, 3 Au at 2.928"}, "neighbours_ang": "3 Au at 2.864, 6 Au at 2.880, 3 Au at 2.889", "move_off_the_site_ang": 0.02, "bader_charge_e": 0.0, "segregation_on_the_coarser_mesh_eV": 0.027}}, {"height_ang": -4.78, "segregation_energy_eV": {"r2SCAN": 0.007}, "r2SCAN": {"without_the_guest": {"stacking": "cubic", "neighbours_ang": "12 Au at 2.918"}, "neighbours_ang": "6 Au at 2.874, 6 Au at 2.880", "move_off_the_site_ang": 0.0, "bader_charge_e": 0.0, "segregation_on_the_coarser_mesh_eV": 0.005}}, {"height_ang": -7.16, "role": "the reference", "stands_at_eV": 0.0, "r2SCAN": {"without_the_guest": {"stacking": "cubic", "neighbours_ang": "12 Au at 2.918"}, "neighbours_ang": "6 Au at 2.873, 6 Au at 2.880", "move_off_the_site_ang": 0.0, "bader_charge_e": 0.0}}], "change_in_the_fault's_energy_for_each_percent_of_those_sites_mJ_per_m2": {"about": "It's an estimate for dilute guests spread at random, with no segregation. One part sums the energies on the 3 atomic planes of Au nearest the fault, and is uncertain by about 0.5, from the reference alone. The other is from the clean fault's energies in our DFT code under biaxial strains of ±2%, as each per cent changes the lattice by −0.099%, taken as alike along all axes.", "r2SCAN": 2.5, "its_parts": {"from_the_sites": 3.3, "from_the_lattice": -0.8}}, "relaxation_volume_at_the_reference_from_the_cell's_pressure_r2SCAN_ang3": -5.2, "clean_fault_r2SCAN": {"energy_mJ_per_m2": 14.7, "expansion_along_the_normal_ang": 0.02, "volume_for_each_site_ang3": 17.6}, "perfect_crystal_r2SCAN": {"space_group": "Fm-3m (225)", "unstrained_cell_to_which_the_indices_refer": {"a_ang": 4.127, "b_ang": 4.127, "c_ang": 4.127, "alpha": 90.0, "beta": 90.0, "gamma": 90.0}, "bulk_modulus_at_fixed_shape_and_sites_GPa": 155}, "structures_r2SCAN": {"about": "The atoms are those nearest the guest, in Å from it, with z along the fault's normal.", "cell_ang": [[8.754, -5.054, 0.0], [0.0, 10.108, 0.0], [0.0, 0.0, 33.417]], "at_a_height_of_0.0_ang": ["Ir 0.000 0.000 0.000", "Au 1.435 2.498 0.000", "Au 2.881 -0.006 0.000", "Au -1.446 -2.492 0.000", "Au 1.446 -2.492 0.000", "Au -2.881 -0.006 0.000", "Au -1.435 2.498 0.000", "Au 1.439 0.831 -2.362", "Au 1.439 0.831 2.362", "Au 0.000 -1.662 -2.362", "Au 0.000 -1.662 2.362", "Au -1.439 0.831 -2.362", "Au -1.439 0.831 2.362", "Au -2.939 -1.697 -2.402", "Au -2.939 -1.697 2.402", "Au 2.939 -1.697 -2.402", "Au 2.939 -1.697 2.402", "Au 0.000 3.394 -2.402", "Au 0.000 3.394 2.402", "Au 2.906 3.366 -2.385", "Au 2.906 3.366 2.385", "Au 4.368 0.833 -2.385", "Au 4.368 0.833 2.385", "Au -1.462 -4.200 -2.385", "Au -1.462 -4.200 2.385", "Au 1.462 -4.200 -2.385", "Au 1.462 -4.200 2.385", "Au -4.368 0.833 -2.385", "Au -4.368 0.833 2.385", "Au -2.906 3.366 -2.385"], "at_the_reference": ["Ir 0.000 0.000 0.000", "Au 1.438 0.830 -2.344", "Au 0.000 -1.660 -2.344", "Au -1.438 0.830 -2.344", "Au -1.437 -0.830 2.345", "Au 1.437 -0.830 2.345", "Au 0.000 1.660 2.345", "Au 1.440 2.494 0.000", "Au 2.880 0.000 0.000", "Au -1.440 -2.494 0.000", "Au 1.440 -2.494 0.000", "Au -2.880 0.000 0.000", "Au -1.440 2.494 0.000", "Au -2.942 -1.699 -2.391", "Au 2.942 -1.699 -2.391", "Au 0.000 3.398 -2.391", "Au 2.942 1.699 2.392", "Au 0.000 -3.398 2.392", "Au -2.942 1.699 2.392", "Au 2.902 3.366 -2.371", "Au 4.367 0.830 -2.371", "Au -1.464 -4.197 -2.371", "Au 1.464 -4.197 -2.371", "Au -4.367 0.830 -2.371", "Au -2.902 3.366 -2.371", "Au -4.367 -0.831 2.372", "Au -2.903 -3.366 2.372", "Au 2.903 -3.366 2.372", "Au 4.367 -0.831 2.372", "Au -1.464 4.197 2.372"]}, "run_times": ["r²SCAN relaxation of the perfect crystal, in VASP (1 atoms): 424 s on 16 vCPUs (AMD EPYC).", "r²SCAN relaxation of a fault, with single points of it and of the perfect crystal, in VASP (14 atoms): 2,223 s on 32 vCPUs (AMD EPYC).", "a search of a guest's sites and forms on the learned potential PET-MAD (168 atoms): 46 s on 16 vCPUs (AMD EPYC).", "r²SCAN runs of the wide cell without a guest, in VASP, 2 runs (168 atoms): 6,980 to 20,557 s each on 32 vCPUs (AMD EPYC).", "r²SCAN relaxation and single point of a guest at one site, in VASP, 4 runs (168 atoms): 18,780 to 28,456 s each on 32 vCPUs (AMD EPYC, Intel Xeon).", "PBEsol search for the perfect crystal's volume, in VASP (1 atoms): 59 s on 16 vCPUs (Intel Xeon).", "PBEsol single points on r²SCAN's structures, in VASP, 3 runs (168 atoms): 5,778 to 9,220 s each on 32 vCPUs (AMD EPYC, Intel Xeon).", "RPBE search for the perfect crystal's volume, in VASP (1 atoms): 77 s on 16 vCPUs (Intel Xeon).", "RPBE single points on r²SCAN's structures, in VASP, 3 runs (168 atoms): 6,827 to 14,552 s each on 32 vCPUs (AMD EPYC, Intel Xeon)."]}